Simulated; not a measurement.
{"formula": "Sc2H2BrCl3", "space_group": "P3m1", "property": "Bader charges", "method": {"name": "r²SCAN+rVV10, with Bader's analysis of the density", "program": "our DFT code", "known_error": "In our tests on over 100 crystals, our DFT code's and VASP's mean charges of an element differed by 0.01 e in the median, and by about 0.3 e at most, in perchlorates, where our DFT code's match a calculation with all the electrons."}, "notes": ["A Bader charge is not an oxidation state: in a salt it's usually smaller, and in an alloy it also counts how the atoms share the space.", "Our own script averages the atoms' charges, and gives any maximum of the density on a bond between two like atoms of a non-metal or metalloid to those atoms.", "The remaining notes are on the crystal's structure and ground state.", "The gap of a halide in r²SCAN+rVV10 is typically 25 to 35% too narrow, by our tests."], "structure": {"cell": {"a": 3.497, "c": 13.119}, "sites": [["Sc", "1a", 0, 0, 0], ["Sc", "1a", 0, 0, 0.4879], ["H", "1b", "1/3", "2/3", 0.4881], ["H", "1c", "2/3", "1/3", 0.9976], ["Br", "1b", "1/3", "2/3", 0.8576], ["Cl", "1b", "1/3", "2/3", 0.1279], ["Cl", "1c", "2/3", "1/3", 0.3595], ["Cl", "1c", "2/3", "1/3", 0.6168]], "relaxed_in": "r²SCAN+rVV10", "starting_structure": "a calculated one from the Open Quantum Materials Database"}, "values": {"mean_charges_e": {"Sc": 1.89, "H": -0.57, "Br": -0.6, "Cl": -0.68}, "mean_basin_volumes_Å3": {"Sc": 9.5, "H": 6.2, "Br": 29.1, "Cl": 26.2}}, "ground_state": {"method": "r²SCAN+rVV10", "program": "our DFT code", "energy_above_hull_meV_per_atom": 3, "magnetic_order": "none"}, "run_times": {"this_property": ["Our DFT code, r²SCAN+rVV10 single point with Bader charges (8 atoms, 324 k-points): 19 s on 4 vCPUs (Intel Xeon)."]}}